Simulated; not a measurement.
{"formula": "BeTe", "space_group": "F-43m", "property": "orbital make-up of the electronic states", "method": {"name": "r²SCAN, with Löwdin's projections of the states", "program": "our DFT code", "known_error": "In our tests on 61 crystals, our DFT code and VASP agreed within 0.05 eV on a centre and 1 point on a share nine times in ten, but another choice of orbitals often changes a share by 10 to 60% of itself, and typically moves a centre by 0.1 eV, or by 0.3 for an early metal's d and 0.7 for a metal's p."}, "notes": ["Our DFT code projects the states on free atoms' orbitals, made orthogonal by Löwdin's method, and our own script averages over energy, so counts and shares are approximate.", "A shell's centre is the mean energy of the middle 80% of its filled states, over all its element's atoms, and its marks are the means around their 10% and 90% points. Its count includes its share of the bonds, so a formally empty shell has one too.", "Energies are from the valence-band top, and states are counted down to −17 eV. A shell may have gaps between its marks, so its centre is a mean and needn't be a level. Weight in a distant band can pull a mark far out, and the centre too.", "The shares of the highest filled and the lowest empty state are means over any states that are degenerate with them. Those within 0.3 eV can differ, since a flatter band nearby can outweigh that state.", "These states are calculated without spin–orbit coupling, which would split Te 5p.", "The remaining notes are on the crystal's structure and ground state.", "The gap in r²SCAN is typically 20 to 30% too narrow, by our tests.", "With spin–orbit coupling a gap in r²SCAN is usually too narrow, so it needn't be nearer the real one than the gap without."], "caution": "Some of these results are doubtful; see the notes after them.", "structure": {"cell": {"a": 5.658}, "sites": [["Be", "4a", 0, 0, 0], ["Te", "4c", 0.25, 0.25, 0.25]], "relaxed_in": "r²SCAN", "starting_structure": "a calculated one from the Materials Project"}, "values": {"filled_shells": {"Te 5s": {"electrons_per_atom": 1.4, "centre_eV": -11.2, "lower_mark_eV": -12.0, "upper_mark_eV": -9.2}, "Te 5p": {"electrons_per_atom": 4.1, "centre_eV": -2.83, "lower_mark_eV": -5.0, "upper_mark_eV": -1.0}}, "shares_within_0.3_eV_of_the_valence_band_top_percent": {"Te 5p": 84, "the rest": 15}, "shares_within_0.3_eV_of_the_conduction_band_bottom_percent": {"Te 5s": 17, "Te 5p": 3, "the rest": 80}, "shares_of_the_highest_filled_state_percent": {"Te 5p": 88, "the rest": 12}, "shares_of_the_lowest_empty_state_percent": {"Te 5s": 21, "the rest": 79}}, "ground_state": {"method": "r²SCAN", "program": "our DFT code", "energy_above_hull_meV_per_atom": 0, "magnetic_order": "none"}, "notes_on_the_results": {"notes": ["The rest of the states lies in shells that aren't named, such as most elements' outer s, or in no orbital, as between the atoms. At the conduction-band bottom it is so large that the named shells are a poor description."]}, "run_times": {"this_property": ["Our DFT code, r²SCAN single point with density of states (2 atoms, 8×8×8 k-mesh, 17×17×17 k-mesh for the density of states): 8 s on 4 vCPUs (Intel Xeon)."]}}